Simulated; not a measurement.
{"formula": "Sr2Pd3Au", "space_group": "R-3m", "property": "Bader charges", "method": {"name": "r²SCAN, with Bader's analysis of the density", "program": "our DFT code", "known_error": "In our tests on over 100 crystals, our DFT code's and VASP's mean charges of an element differed by 0.01 e in the median, and by about 0.3 e at most, in perchlorates, where our DFT code's match a calculation with all the electrons."}, "notes": ["A Bader charge is not an oxidation state: in a salt it's usually smaller, and in an alloy it also counts how the atoms share the space.", "Our own script averages the atoms' charges, and gives any maximum of the density on a bond between two like atoms of a non-metal or metalloid to those atoms.", "Electrons between the atoms, as in an electride, count as an atom's unless the density has a maximum there.", "The values leave out spin–orbit coupling."], "values": {"mean_charges_e": {"Sr": 1.34, "Pd": -0.63, "Au": -0.78}, "mean_basin_volumes_Å3": {"Sr": 18.0, "Pd": 21.7, "Au": 23.8}}, "structure": {"cell": {"a": 5.645, "c": 13.58}, "sites": [["Sr", "6c", 0, 0, 0.3751], ["Pd", "9d", 0.5, 0, 0.5], ["Au", "3a", 0, 0, 0]], "relaxed_in": "r²SCAN", "starting_structure": "a calculated one from the Alexandria database"}, "ground_state": {"method": "r²SCAN", "program": "our DFT code", "energy_above_hull_meV_per_atom": 0, "magnetic_order": "none"}, "run_times": {"this_property": ["Our DFT code, r²SCAN single point with Bader charges (6 atoms, 9×9×9 k-mesh): 9 s on 4 vCPUs (AMD EPYC)."]}}